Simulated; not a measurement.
{"step": "Nb(CH3)3Cl2* → Nb(CH3)3Cl* + Cl*", "covered_by": "N(CH3)2*, 5 in the cell, or 3.3 a nm²", "face": "NbSi₂(10-12)", "about": "Part of a network of reactions for the thermal atomic layer deposition of NbSi2 on itself. The slab was cut from the crystal at rev-vdW-DF2's lattice (a = 4.810, c = 6.607 Å), and is 7.6 Å thick, with its lowest 52% of atoms held and Si outermost. In rev-vdW-DF2 it had the lowest surface energy, by only 1 to 3%, of 24 endings of 6 low-index faces that aren't polar, each in its smallest cell, at chemical potentials midway between those of the film's equilibria with its two neighbouring solids. In rev-vdW-DF2's tests of this slab with Cl, CO and an adatom, a finer k-mesh than the energies' moved an energy of adsorption by up to 0.006 eV (0.5%), a wider cell (where the site was the same) by 0.01 eV (1.0%), and more held layers by 0.03 eV (2.5%), where the percentages are of those energies' mean size.", "method": "Plane-wave PAW DFT in our DFT code. rev-vdW-DF2 made the structures and vibrations, from starts that learned potentials proposed, and r²SCAN+rVV10, optB88-vdW and RPBE are single points on those structures. optB88-vdW is close kin to rev-vdW-DF2, so their agreement shows little. RPBE has no dispersion, so it binds large fragments too weakly, to the slab and to each other. A star marks what is adsorbed. Energies are electronic, with no zero-point energy unless they say so. PET-MAD ran with D3 dispersion. The slab is Nb27Si60, with its lowest 45 atoms held, in a cell of 1.53 nm² by 25 Å, with a dipole correction. Its k-mesh is 2×2 shifted for structures and 3×3 shifted for energies, which are extrapolated from a Gaussian smearing of 0.2 eV. Each energy had a search for lower electronic states. rev-vdW-DF2's also tested for a magnet, and the other methods have spin only where it found one. In a bond or a structure the slab's atoms are marked (s) and the layer's (l), and z is from the slab's highest atom under the layer alone. Atoms count as bonded within 1.22 times the sum of their covalent radii plus 0.1 Å, and hollows of different stacking aren't told apart. Wavenumbers are with the slab held still, so by the reduced mass the stretch of a bond to one of its atoms is too low, by up to about half where that atom is much the lighter. The layer is held still too, so the stretch of a heavy atom's bond to one of its light atoms can be several times too low. The layer's copies are spectators, and whatever the equation names is added to them. Every structure has that same count, which stay whole on the slab but are arranged anew, and its energy is taken against the layer alone, as its own search arranged it, which needn't be the lowest way. What is added can squeeze the spectators into the rest of a small cell, which can cost more than on a wide face at this coverage. Only a metal atom that is added, bare or in a complex, may bond to spectators, and not if one of its ligands is their like. Any other bond to one counts as another species, and so as another step. Whether such a layer would form, or last at a process's temperature, isn't tested here. Each reactant and product is at its lowest found, in a cell of its own with the whole layer. But Nb(CH3)3Cl2* was sought by landing the free molecule, so a lower form may lie behind a barrier. A path may pass through such a form, and the values still count from the given one.", "the_layer_alone_in_rev-vdW-DF2": {"copies_by_their_bonds": {"N to 1 Nb and 1 Si": 3, "N to 1 Si": 2}}, "search": "The learned potential PET-MAD began 18 scans and 40 guesses with the bonds half made, tried tops in 64 further arrangements of the spectators, and refined the lowest. DFT tried 3 of its lowest paths, and a lower one may exist. Moves between sites, of the spectators too, are taken to be faster than the step.", "known_errors": ["Against 15 barriers of small molecules on Ru, Rh, Ir and NiAl, derived from measurements (three are those of functionals that match molecular beams, one of them RPBE), the mean absolute error was 0.41 eV (46% of the mean size) in rev-vdW-DF2, 0.50 (55%) in r²SCAN+rVV10, 0.35 (39%) in optB88-vdW and 0.16 (18%) in RPBE. On average rev-vdW-DF2 put the 7 from the gas 0.56 eV (77%) too low, the 5 splittings on the surface 0.29 eV (31%) too low and the 3 recombinations 0.28 eV (22%) too high. In rev-vdW-DF2, 29 differences between them of over 0.2 eV (0.87 on average) were 58% off, and 86% had the right sign. So rev-vdW-DF2 missed our pass mark (0.2 eV and 25%, with differences under 50% off and 85% right in sign). RPBE met it. Trends between faces are barely tested. No measured case had a halogen, a precursor or a large ligand, or was on Mo or a silicide.", "In all 26 whole reactions that were checked against tabulated enthalpies (of metal halides, carbonyls and RuO₄), all four methods put the way from the gaseous precursor to the film too far uphill, by a mean 1.6 to 1.9 eV a molecule (47% to 57% of the mean size). Their spread doesn't show this error, and how it's shared among the steps is unknown.", "That check is of clean faces. Among spectators only two values were checked, water's binding among O on Ru and CO's barrier to burning among O on Rh (with 0.44 of a layer, against the measured 0.5), and the mean absolute error was 0.18 eV (20% of the mean size) in rev-vdW-DF2, 0.33 (37%) in r²SCAN+rVV10, 0.18 (21%) in optB88-vdW and 0.27 (30%) in RPBE. These are too few for a pass.", "A lower arrangement may exist. A fragment that is no step's reactant has seldom had such a start.", "Of 161 random states and tops on covered faces, a search twice as long from another seed found one lower by over 0.1 eV for 29 (18%), by 1.12 eV at most, and only a higher one for 25. It found one for 1 of the 2 that had none.", "In 14 random cases with no spin in the narrower cells, VASP's r²SCAN+rVV10 gave the saddles' heights over their two ends within 0.008 eV of this program's on average (1.0% of their mean size), and 0.04 eV at worst."], "outcome": "The top is a saddle that was converged on DFT's forces, with a negative curvature along its mode. DFT relaxations from its two sides gave the structures before and after it. Those could stop at 0.05 eV/Å, so either may be a shelf and no true minimum.", "top_above_the_reactants_eV": {"covered": {"rev-vdW-DF2": 0.34, "r²SCAN+rVV10": 0.3, "optB88-vdW": 0.12, "RPBE": 0.06, "range": "0.28 eV, 137% of their mean size (0.22 eV without RPBE)"}, "clean": {"rev-vdW-DF2": 0.26, "r²SCAN+rVV10": 0.27, "optB88-vdW": 0.27, "RPBE": 0.19}}, "top_above_the_free_molecule_eV": {"covered": {"rev-vdW-DF2": -0.52, "r²SCAN+rVV10": -0.64, "optB88-vdW": -0.64, "RPBE": 2.07, "range": "2.71 eV, 280% of their mean size (0.12 eV without RPBE)", "signs": "differ, but only by RPBE's"}, "clean": {"rev-vdW-DF2": -1.45, "r²SCAN+rVV10": -1.41, "optB88-vdW": -1.3, "RPBE": 0.6}}, "rise_of_the_top_from_the_clean_face_eV": {"rev-vdW-DF2": 0.93, "r²SCAN+rVV10": 0.77, "optB88-vdW": 0.66, "RPBE": 1.47, "range": "0.81 eV, 85% of their mean size (0.27 eV without RPBE)", "signs": "agree"}, "entrance": {"about": "A rough estimate of what it costs to get through the layer. PET-MAD pressed the molecule through the layer onto the slab and lifted it off in several ways, and DFT relaxed only the highest point of the lowest one or two, with the height of its centre held and springs that keep its bonds from stretching far, which can raise it. A point whose layer then moved by over 0.8 Å is passed over, so the easiest way in may be lower. It lay 2.3 Å from the slab. That is no saddle, it includes any rearranging of the layer, and the factor has no entropy. In rev-vdW-DF2 it takes 0.9 eV/Å to hold it there, so it's on a steep slope, and the top lies elsewhere. The layer moved by up to 0.3 Å in that relaxation, so a point further in may lie higher.", "above_the_free_molecule_eV": {"rev-vdW-DF2": 0.91, "r²SCAN+rVV10": 0.85, "optB88-vdW": 0.78, "RPBE": 3.27, "range": "2.49 eV, 171% of their mean size (0.13 eV without RPBE)", "signs": "agree"}, "°C": [200, 300, 400], "log10_Boltzmann_factor": {"rev-vdW-DF2": [-9.7, -8.0, -6.8], "r²SCAN+rVV10": [-9.1, -7.5, -6.4], "optB88-vdW": [-8.3, -6.9, -5.8], "RPBE": [-34.9, -28.8, -24.5], "range": [26.6, 21.9, 18.7], "range_without_RPBE": [1.4, 1.1, 1.0]}}, "rates": {"about": "By transition-state theory, at kT/h over the highest in free energy of the top and the two sides, with no tunnelling, diffusion or count of equivalent paths. Where two fragments meet, a constant is per site, and is to be multiplied by both coverages. The adsorbate's atoms vibrate harmonically on a rigid slab, with imaginary modes and those under 50 cm⁻¹ raised to that, which understates the entropy of what is loosely bound. They leave out the layer's own vibrations and the entropy of its arrangements. The products apart have no energy here, so no rise to them is counted.", "°C": [200, 300, 400], "forward": {"rev-vdW-DF2_zero_point_change_to_the_top_eV": -0.06, "rev-vdW-DF2_prefactor_over_the_top_at_300_°C_per_s": "2.1e+14", "log10_rate_constant_per_s": {"rev-vdW-DF2": [11.2, 11.8, 12.3], "r²SCAN+rVV10": [11.6, 12.2, 12.6], "optB88-vdW": [13.0, 13.1, 13.1], "RPBE": [13.0, 13.1, 13.1], "range": [1.8, 1.3, 0.8], "range_without_RPBE": [1.8, 1.3, 0.8]}}, "from_the_gas": {"about": "Of an ideal gas that is trapped at every collision, and then either leaves or takes this step, on 15 sites a nm². It assumes a free way to where the path begins, which may be a ready hole in the layer, so the real chance may be orders of magnitude lower, as by the entrance's factor.", "collisions_per_site_and_s_at_10_Pa": [5600.0, 5100.0, 4700.0], "log10_chance_per_collision_if_the_way_in_is_free": {"rev-vdW-DF2": [-2.3, -3.0, -3.5], "r²SCAN+rVV10": [-1.1, -2.0, -2.7], "optB88-vdW": [-1.5, -2.7, -3.5], "RPBE": [-31.0, -27.0, -24.2], "range": [29.9, 25.0, 21.5], "range_without_RPBE": [1.2, 1.0, 0.8]}}}, "in_rev-vdW-DF2": {"apart": {"Nb(CH3)3Cl2*": "Nb to 3 Nb and 3 Si; C to 1 Si; C to 1 Nb; H to 1 Nb; Cl to 1 Nb (×2)"}, "along_the_path": {"before": {"eV_against_the_top_on_the_structures_mesh": -0.22, "parting_Nb1–Cl14_Å": 2.71, "bonded": "Nb to 1 Nb and 2 Si; Cl to 2 Nb; Cl to 1 Si"}, "top": {"eV_against_the_top_on_the_structures_mesh": 0.0, "parting_Nb1–Cl14_Å": 3.29, "bonded": "Nb to 1 Nb and 2 Si; Cl to 1 Nb; Cl to 1 Si"}, "after": {"eV_against_the_top_on_the_structures_mesh": -0.14, "parting_Nb1–Cl14_Å": 4.06, "bonded": "Nb to 1 Nb and 2 Si; Cl to 1 Nb and 1 Si; Cl to 1 Si"}}, "at_the_top": {"bonds_to_the_slab_Å": {"Nb1–Si(s)": [2.62, 3.04], "Nb1–Nb(s)": [3.67], "Cl14–Nb(s)": [2.59], "Cl15–Si(s)": [2.32]}, "own_bonds_Å": {"Nb1–C2": 2.21, "Nb1–C6": 2.2, "Nb1–C10": 2.22, "Nb1–Cl15": 2.6}, "bader_charge_e": -0.82, "bader_charges_e": {"Nb1": 1.72, "C2": -0.37, "C6": -0.38, "C10": -0.4, "Cl14": -0.63, "Cl15": -0.68}, "work_function_eV": {"the_layer_alone": 3.5, "with_it": 3.88}, "wavenumbers_cm-1": "73i 62 72 99 110 127 142 153 159 166 183 205 213 232 249 270 289 346 423 436 467 503 554 607 619 638 664 1113 1119 1134 1360 1375 1378 1383 1388 1394 2909 2912 2929 2991 3001 3005 3016 3037 3054", "to_the_nearest_spectators_Å": ["H7–H(l) 2.00", "Cl14–H(l) 2.62", "Cl14–H(l) 2.65"], "structure_Å": "Nb1 0.00 0.00 1.54; C2 1.20 0.33 3.37; H3 1.95 -0.46 3.53; H4 1.68 1.31 3.43; H5 0.45 0.25 4.18; C6 0.17 -2.05 2.32; H7 -0.56 -2.65 1.76; H8 1.15 -2.52 2.15; H9 -0.07 -2.10 3.39; C10 -2.02 -0.14 2.44; H11 -2.16 0.84 2.93; H12 -1.96 -0.90 3.23; H13 -2.92 -0.34 1.83; Cl14 2.97 1.25 0.90; Cl15 -0.27 2.55 2.01; Nb(s) 0.53 1.39 -1.81; Si(s) -1.83 0.32 -0.86; Si(s) 1.13 -0.88 -0.65; Nb(s) 3.57 0.22 -1.39; Si(s) -0.80 3.05 -0.20; H(l) -2.52 -2.42 1.42; H(l) 3.08 -1.32 1.36; H(l) 2.30 3.74 1.49"}}, "notes": ["In RPBE the reactant lies above the free molecule at this structure, so barriers and rates from that state mean little there."], "notes_on_the_results": {"doubts": ["The top, with the layer, moves an atom of the slab by about 0.82 Å, so it doesn't simply lie on the face as that was cut."]}, "run_times": ["a search for a fragment's layers with the learned potential PET-MAD (195 atoms): 8,173 s on 16 vCPUs (AMD EPYC).", "anneals by molecular dynamics, and relaxations with a learned potential, and not DFT (132 atoms): 112 s on one shared H100.", "relaxations with a learned potential, and not DFT (132 atoms): 1 s on one shared H100.", "rev-vdW-DF2 relaxation of a slab in our DFT code, 5 runs (132 atoms): 189 to 1,388 s each on 16 vCPUs (AMD EPYC, Intel Xeon).", "rev-vdW-DF2 single point on a slab in our DFT code, with a search for lower electronic states, 3 runs (132 to 147 atoms): 56 to 462 s each on 16 vCPUs (AMD EPYC, Intel Xeon).", "a search for a fragment's poses with the learned potential PET-MAD (102 atoms): 1,352 s on 16 vCPUs (AMD EPYC).", "a search for a step's saddles with the learned potential PET-MAD, 2 runs (102 to 147 atoms): 553 to 7,723 s each on 16 vCPUs (AMD EPYC, Intel Xeon).", "a search for a fragment's poses among spectators with the learned potential PET-MAD (147 atoms): 3,150 s on 16 vCPUs (Intel Xeon).", "rev-vdW-DF2 search for a saddle and its ends in our DFT code, with the learned potential PET-MAD choosing the steps (147 atoms): 1,655 s on 16 vCPUs (Intel Xeon).", "r²SCAN+rVV10 single point on a slab in our DFT code, with a search for lower electronic states, 2 runs (132 to 147 atoms): 257 to 442 s each on 16 vCPUs (AMD EPYC, Intel Xeon).", "optB88-vdW single point on a slab in our DFT code, with a search for lower electronic states, 2 runs (132 to 147 atoms): 156 to 257 s each on 16 vCPUs (AMD EPYC, Intel Xeon).", "RPBE single point on a slab in our DFT code, with a search for lower electronic states, 2 runs (132 to 147 atoms): 64 to 180 s each on 16 vCPUs (AMD EPYC, Intel Xeon).", "rev-vdW-DF2 force constants of an adsorbate by finite differences in our DFT code, 3 runs (147 atoms): 873 to 1,065 s each on 16 vCPUs (Intel Xeon)."]}